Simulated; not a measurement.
{"material": "Ge/In₀.₁₈₇₅Al₀.₂₅Ga₀.₅₆₂₅As on Ge(110)", "family": "junctions between semiconductors of different families", "design": {"substrate": "Ge", "face": "110", "first": "Ge", "second": "In0.1875Al0.25Ga0.5625As"}, "junction": "Ge/In₀.₁₈₇₅Al₀.₂₅Ga₀.₅₆₂₅As on Ge(110)", "substrate": "Ge", "face": "110", "method": "VASP. Each layer is strained to the substrate's lattice and relaxed in r²SCAN+rVV10. Its band edges are HSE06's, plus the shift that spin–orbit coupling gives the valence edge in r²SCAN. A superlattice of the two, relaxed in r²SCAN, lines them up. An alloy's conduction edge is the centre of its lowest unfolded valley. Its valence edge comes from the centre of its cell's three top levels, split again by the standard three-band formula, with its parents' calculated splitting under this strain and the cell's own strength of spin–orbit coupling.", "check_against_measurements": {"summary": "Against 14 measured junctions between families, the barrier for holes missed by 0.38 eV on average and by up to 0.75. Ten have germanium or its tin alloy as one side, six of them from one laboratory, and all ten steps came out too large in size. Only two join a III–V to a II–VI, and both came out about 0.2 eV too small. The other two, with silicon and copper chloride, came out 0.6 eV too small, and silicon-rich layers were left out of these rules after that was seen. Ten were measured on (001), where the offset depends on the interface's make-up, and all were calculated on (110). Barriers for electrons missed by 0.34 on average, their changes were no better than predicting none, and the gaps weren't scored.", "properties": {"barrier for holes": {"bar": "missed, with values 0.38 eV off on average against a bar of 0.34, though its error in a change is 0.17 where predicting no change has 0.49", "least_change_taken_as_resolved": "0.65 eV"}}, "failed": {"barrier for electrons": "an error in a change of 0.34 eV, against a bar of 0.17 and 0.33 for predicting no change"}}, "limits": "The atoms are at rest and the interfaces abrupt. Each layer is taken as coherent and uniform, whether or not it could be grown so. This method's gaps are mostly too small, by up to about 0.3 eV in cubic III–V compounds, 0.5 in cubic II–VI ones and 0.9 in ZnO, so it can close a narrow gap that is really open. Real interfaces between families mix and dope each other, which is left out. Against the centre of the top levels in cells of 256 atoms, in r²SCAN without spin–orbit coupling, an alloy's valence edge was mostly within 0.04 eV, but up to 0.12 too low in alloys of very unlike anions, whose highest, partly localised level lay up to 0.18 above it. The small cell also mixes the valleys, so the conduction edge can lie 0.3 eV above the cell's lowest level, and is then uncertain by about 0.1.", "definition": "A barrier is the step in energy that a carrier meets in passing from the first layer into the second, as the mean of the superlattice's two interfaces. For electrons it is the second layer's conduction edge less the first's, and for holes the first layer's valence edge less the second's.", "barriers_eV": {"HSE06": {"electrons": 0.086, "holes": 0.635}, "HSE06 with spin–orbit coupling": {"electrons": 0.086, "holes": 0.642}}, "alignment_as_calculated": "of type I, with both carriers in the first layer, though its smaller barrier is near enough to zero for the method's error to change the type", "first_layer": {"material": "Ge", "cell": "four atoms", "unstrained_a_by_Vegards_law_A": 5.65, "mean_strain_in_plane_percent": 0.0, "strain_along_growth_axis_percent": -0.0, "mean_tensile_stress_in_plane_GPa": -0.1, "mean_bond_lengths_A": {"Ge–Ge": 2.447}, "band_gap_eV": {"HSE06": 0.812, "HSE06 with spin–orbit coupling": 0.716}, "HSE06_valleys_above_conduction_edge_eV": {"L": [-0.0, -0.0, 0.0, 0.0], "Γ": [0.09], "Δ": [0.24, 0.24, 0.24], "X": [0.44, 0.44, 0.44]}, "r2SCAN_splitting_of_top_two_valence_bands_eV": 0.0, "structure_before_relaxing": {"cell_A": [[3.995, 0.0, 0.0], [0.0, 5.65, 0.0], [0.0, 0.0, 3.995]], "symbols": ["Ge", "Ge", "Ge", "Ge"], "positions_A": [[0.0, 0.0, 0.999], [0.0, 1.412, 2.996], [1.998, 2.825, 2.996], [1.998, 4.238, 0.999]]}, "structure_after_relaxing": {"cell_A": [[3.995, 0.0, 0.0], [0.0, 5.65, 0.0], [0.0, 0.0, 3.995]], "symbols": ["Ge", "Ge", "Ge", "Ge"], "positions_A": [[0.0, 0.0, 0.999], [0.0, 1.412, 2.996], [1.998, 2.825, 2.996], [1.998, 4.238, 0.999]]}}, "second_layer": {"material": "In0.1875Al0.25Ga0.5625As", "cell": "one special quasirandom structure of 32 atoms", "unstrained_a_by_Vegards_law_A": 5.736, "mean_strain_in_plane_percent": -1.5, "strain_along_growth_axis_percent": 0.91, "mean_tensile_stress_in_plane_GPa": -2.4, "mean_bond_lengths_A": {"Al–As": 2.443, "Ga–As": 2.441, "In–As": 2.582}, "band_gap_eV": {"HSE06": 1.532, "HSE06 with spin–orbit coupling": 1.444}, "HSE06_valleys_above_conduction_edge_eV": {"Γ": [0.0], "L": [0.46, 0.53, 0.24, 0.24], "X": [0.43, 0.47, 0.25], "Δ": [0.48, 0.48, 0.3]}, "splitting_of_top_two_valence_bands_from_its_parents_under_this_strain_eV": 0.102, "small_cells_own_highest_level_above_the_valence_edge_eV": 0.002, "structure_before_relaxing": {"cell_A": [[7.99, 0.0, 0.0], [0.0, 11.3, 0.0], [0.0, 0.0, 8.186]], "symbols": ["In", "As", "Ga", "As", "Al", "As", "Al", "As", "In", "As", "Ga", "As", "Ga", "As", "Ga", "As", "Ga", "As", "In", "As", "Ga", "As", "Al", "As", "Ga", "As", "Ga", "As", "Ga", "As", "Al", "As"], "positions_A": [[0.0, 0.0, 1.023], [0.0, 1.412, 3.07], [1.998, 2.825, 3.07], [1.998, 4.238, 1.023], [0.0, 0.0, 5.116], [0.0, 1.412, 7.163], [1.998, 2.825, 7.163], [1.998, 4.238, 5.116], [0.0, 5.65, 1.023], [0.0, 7.062, 3.07], [1.998, 8.475, 3.07], [1.998, 9.888, 1.023], [0.0, 5.65, 5.116], [0.0, 7.062, 7.163], [1.998, 8.475, 7.163], [1.998, 9.888, 5.116], [3.995, 0.0, 1.023], [3.995, 1.412, 3.07], [5.993, 2.825, 3.07], [5.993, 4.238, 1.023], [3.995, 0.0, 5.116], [3.995, 1.412, 7.163], [5.993, 2.825, 7.163], [5.993, 4.238, 5.116], [3.995, 5.65, 1.023], [3.995, 7.062, 3.07], [5.993, 8.475, 3.07], [5.993, 9.888, 1.023], [3.995, 5.65, 5.116], [3.995, 7.062, 7.163], [5.993, 8.475, 7.163], [5.993, 9.888, 5.116]]}, "structure_after_relaxing": {"cell_A": [[7.99, 0.0, 0.0], [0.0, 11.3, 0.0], [0.0, 0.0, 8.186]], "symbols": ["In", "As", "Ga", "As", "Al", "As", "Al", "As", "In", "As", "Ga", "As", "Ga", "As", "Ga", "As", "Ga", "As", "In", "As", "Ga", "As", "Al", "As", "Ga", "As", "Ga", "As", "Ga", "As", "Al", "As"], "positions_A": [[0.008, 0.001, 1.002], [0.096, 1.405, 3.166], [2.04, 2.832, 3.106], [2.088, 4.139, 1.029], [0.014, -0.009, 5.131], [-0.004, 1.492, 7.058], [2.029, 2.83, 7.137], [2.016, 4.249, 5.12], [0.023, 5.69, 1.009], [-0.001, 7.135, 3.161], [2.03, 8.48, 3.105], [2.077, 9.771, 1.015], [0.025, 5.691, 5.129], [0.009, 7.161, 7.067], [2.032, 8.483, 7.132], [2.008, 9.877, 5.13], [3.976, -0.031, 1.008], [3.911, 1.295, 3.075], [5.962, 2.849, 3.102], [5.9, 4.228, 0.923], [3.981, -0.019, 5.127], [3.992, 1.374, 7.149], [5.955, 2.833, 7.129], [5.987, 4.337, 5.215], [3.972, 5.675, 1.011], [3.994, 7.03, 3.08], [5.957, 8.484, 3.105], [5.903, 9.791, 1.025], [3.98, 5.686, 5.128], [3.983, 7.051, 7.153], [5.958, 8.488, 7.133], [5.982, 9.899, 5.118]]}}, "superlattice_before_relaxing": {"cell_A": [[7.99, 0.0, 0.0], [0.0, 11.3, 0.0], [0.0, 0.0, 32.353]], "symbols": ["Ge", "Ge", "Ge", "Ge", "Ge", "Ge", "Ge", "Ge", "Ge", "Ge", "Ge", "Ge", "Ge", "Ge", "Ge", "Ge", "Ge", "Ge", "Ge", "Ge", "Ge", "Ge", "Ge", "Ge", "Ge", "Ge", "Ge", "Ge", "Ge", "Ge", "Ge", "Ge", "Ge", "Ge", "Ge", "Ge", "Ge", "Ge", "Ge", "Ge", "Ge", "Ge", "Ge", "Ge", "Ge", "Ge", "Ge", "Ge", "Ge", "Ge", "Ge", "Ge", "Ge", "Ge", "Ge", "Ge", "Ge", "Ge", "Ge", "Ge", "Ge", "Ge", "Ge", "Ge", "In", "As", "Ga", "As", "Al", "As", "Al", "As", "In", "As", "Ga", "As", "Ga", "As", "Ga", "As", "Ga", "As", "In", "As", "Ga", "As", "Al", "As", "Ga", "As", "Ga", "As", "Ga", "As", "Al", "As", "In", "As", "Ga", "As", "Al", "As", "Al", "As", "In", "As", "Ga", "As", "Ga", "As", "Ga", "As", "Ga", "As", "In", "As", "Ga", "As", "Al", "As", "Ga", "As", "Ga", "As", "Ga", "As", "Al", "As"], "positions_A": [[7.99, 0.0, 0.999], [7.99, 1.412, 2.996], [1.998, 2.825, 2.996], [1.998, 4.238, 0.999], [7.99, 0.0, 4.994], [7.99, 1.412, 6.992], [1.998, 2.825, 6.992], [1.998, 4.238, 4.994], [7.99, 0.0, 8.989], [7.99, 1.412, 10.987], [1.998, 2.825, 10.987], [1.998, 4.238, 8.989], [7.99, 0.0, 12.984], [7.99, 1.412, 14.982], [1.998, 2.825, 14.982], [1.998, 4.238, 12.984], [7.99, 5.65, 0.999], [7.99, 7.062, 2.996], [1.998, 8.475, 2.996], [1.998, 9.888, 0.999], [7.99, 5.65, 4.994], [7.99, 7.062, 6.992], [1.998, 8.475, 6.992], [1.998, 9.888, 4.994], [7.99, 5.65, 8.989], [7.99, 7.062, 10.987], [1.998, 8.475, 10.987], [1.998, 9.888, 8.989], [7.99, 5.65, 12.984], [7.99, 7.062, 14.982], [1.998, 8.475, 14.982], [1.998, 9.888, 12.984], [3.995, 0.0, 0.999], [3.995, 1.412, 2.996], [5.993, 2.825, 2.996], [5.993, 4.238, 0.999], [3.995, 0.0, 4.994], [3.995, 1.412, 6.992], [5.993, 2.825, 6.992], [5.993, 4.238, 4.994], [3.995, 0.0, 8.989], [3.995, 1.412, 10.987], [5.993, 2.825, 10.987], [5.993, 4.238, 8.989], [3.995, 0.0, 12.984], [3.995, 1.412, 14.982], [5.993, 2.825, 14.982], [5.993, 4.238, 12.984], [3.995, 5.65, 0.999], [3.995, 7.062, 2.996], [5.993, 8.475, 2.996], [5.993, 9.888, 0.999], [3.995, 5.65, 4.994], [3.995, 7.062, 6.992], [5.993, 8.475, 6.992], [5.993, 9.888, 4.994], [3.995, 5.65, 8.989], [3.995, 7.062, 10.987], [5.993, 8.475, 10.987], [5.993, 9.888, 8.989], [3.995, 5.65, 12.984], [3.995, 7.062, 14.982], [5.993, 8.475, 14.982], [5.993, 9.888, 12.984], [0.008, 0.001, 16.983], [0.096, 1.405, 19.147], [2.04, 2.832, 19.086], [2.088, 4.139, 17.009], [0.014, 11.291, 21.112], [7.986, 1.492, 23.038], [2.029, 2.83, 23.118], [2.016, 4.249, 21.101], [0.023, 5.69, 16.99], [7.99, 7.135, 19.142], [2.03, 8.48, 19.086], [2.077, 9.771, 16.996], [0.025, 5.691, 21.109], [0.009, 7.161, 23.048], [2.032, 8.483, 23.113], [2.008, 9.877, 21.111], [3.976, 11.269, 16.988], [3.911, 1.295, 19.056], [5.962, 2.849, 19.082], [5.9, 4.228, 16.903], [3.981, 11.281, 21.107], [3.992, 1.374, 23.129], [5.955, 2.833, 23.109], [5.987, 4.337, 21.195], [3.972, 5.675, 16.992], [3.994, 7.03, 19.061], [5.957, 8.484, 19.085], [5.903, 9.791, 17.006], [3.98, 5.686, 21.109], [3.983, 7.051, 23.133], [5.958, 8.488, 23.114], [5.982, 9.899, 21.099], [0.008, 0.001, 25.169], [0.096, 1.405, 27.333], [2.04, 2.832, 27.272], [2.088, 4.139, 25.195], [0.014, 11.291, 29.298], [7.986, 1.492, 31.224], [2.029, 2.83, 31.304], [2.016, 4.249, 29.287], [0.023, 5.69, 25.176], [7.99, 7.135, 27.328], [2.03, 8.48, 27.272], [2.077, 9.771, 25.182], [0.025, 5.691, 29.295], [0.009, 7.161, 31.234], [2.032, 8.483, 31.299], [2.008, 9.877, 29.297], [3.976, 11.269, 25.174], [3.911, 1.295, 27.242], [5.962, 2.849, 27.268], [5.9, 4.228, 25.089], [3.981, 11.281, 29.293], [3.992, 1.374, 31.315], [5.955, 2.833, 31.295], [5.987, 4.337, 29.381], [3.972, 5.675, 25.178], [3.994, 7.03, 27.247], [5.957, 8.484, 27.271], [5.903, 9.791, 25.192], [3.98, 5.686, 29.295], [3.983, 7.051, 31.319], [5.958, 8.488, 31.3], [5.982, 9.899, 29.285]]}, "superlattice_after_relaxing": {"cell_A": [[7.99, 0.0, 0.0], [0.0, 11.3, 0.0], [0.0, 0.0, 32.353]], "symbols": ["Ge", "Ge", "Ge", "Ge", "Ge", "Ge", "Ge", "Ge", "Ge", "Ge", "Ge", "Ge", "Ge", "Ge", "Ge", "Ge", "Ge", "Ge", "Ge", "Ge", "Ge", "Ge", "Ge", "Ge", "Ge", "Ge", "Ge", "Ge", "Ge", "Ge", "Ge", "Ge", "Ge", "Ge", "Ge", "Ge", "Ge", "Ge", "Ge", "Ge", "Ge", "Ge", "Ge", "Ge", "Ge", "Ge", "Ge", "Ge", "Ge", "Ge", "Ge", "Ge", "Ge", "Ge", "Ge", "Ge", "Ge", "Ge", "Ge", "Ge", "Ge", "Ge", "Ge", "Ge", "In", "As", "Ga", "As", "Al", "As", "Al", "As", "In", "As", "Ga", "As", "Ga", "As", "Ga", "As", "Ga", "As", "In", "As", "Ga", "As", "Al", "As", "Ga", "As", "Ga", "As", "Ga", "As", "Al", "As", "In", "As", "Ga", "As", "Al", "As", "Al", "As", "In", "As", "Ga", "As", "Ga", "As", "Ga", "As", "Ga", "As", "In", "As", "Ga", "As", "Al", "As", "Ga", "As", "Ga", "As", "Ga", "As", "Al", "As"], "positions_A": [[7.983, 0.038, 1.02], [7.986, 1.522, 2.969], [1.995, 2.932, 2.968], [1.996, 4.269, 0.923], [7.985, 0.092, 4.957], [7.983, 1.506, 6.955], [1.992, 2.919, 6.977], [1.993, 4.33, 4.975], [7.983, 0.092, 8.948], [7.981, 1.498, 10.942], [1.985, 2.917, 10.986], [1.989, 4.33, 8.98], [7.98, 0.106, 12.947], [7.984, 1.519, 14.93], [2.03, 2.857, 14.954], [2.002, 4.339, 12.99], [7.988, 5.676, 1.021], [7.985, 7.166, 2.963], [1.995, 8.576, 2.975], [1.997, 9.941, 0.949], [7.985, 5.745, 4.958], [7.984, 7.158, 6.954], [1.992, 8.569, 6.976], [1.992, 9.979, 4.977], [7.983, 5.744, 8.947], [7.984, 7.145, 10.946], [1.984, 8.57, 10.982], [1.989, 9.979, 8.976], [7.982, 5.742, 12.944], [7.993, 7.175, 14.91], [2.024, 8.515, 14.912], [2.0, 10.009, 12.972], [4.002, 0.04, 1.001], [3.992, 1.519, 2.961], [5.988, 2.933, 2.99], [5.99, 4.265, 0.952], [3.989, 0.092, 4.956], [3.988, 1.503, 6.96], [5.984, 2.918, 6.976], [5.987, 4.332, 4.985], [3.987, 0.093, 8.963], [3.989, 1.516, 10.955], [5.99, 2.919, 10.96], [5.985, 4.334, 8.968], [3.992, 0.108, 12.949], [3.99, 1.399, 15.017], [5.95, 2.857, 14.9], [5.975, 4.336, 12.953], [3.994, 5.677, 1.008], [3.993, 7.164, 2.959], [5.987, 8.582, 2.968], [5.992, 9.921, 0.923], [3.989, 5.744, 4.958], [3.987, 7.155, 6.96], [5.985, 8.569, 6.977], [5.987, 9.979, 4.975], [3.987, 5.747, 8.963], [3.987, 7.165, 10.959], [5.991, 8.568, 10.989], [5.986, 9.979, 8.981], [3.99, 5.749, 12.947], [3.977, 7.067, 14.996], [5.953, 8.505, 14.951], [5.976, 9.993, 12.992], [0.013, -0.029, 16.985], [0.103, 1.305, 19.197], [2.048, 2.724, 19.122], [2.085, 4.097, 17.076], [0.019, 11.195, 21.156], [7.993, 1.396, 23.079], [2.035, 2.734, 23.133], [2.023, 4.157, 21.126], [0.03, 5.671, 16.988], [7.993, 7.034, 19.193], [2.036, 8.374, 19.117], [2.076, 9.716, 17.043], [0.03, 5.593, 21.154], [0.017, 7.064, 23.091], [2.039, 8.39, 23.132], [2.015, 9.786, 21.133], [3.977, 11.232, 16.993], [3.918, 1.193, 19.1], [5.97, 2.746, 19.091], [5.907, 4.189, 16.935], [3.988, 11.189, 21.149], [3.999, 1.285, 23.162], [5.964, 2.738, 23.127], [5.993, 4.238, 21.209], [3.968, 5.647, 16.99], [3.999, 6.928, 19.107], [5.961, 8.377, 19.121], [5.911, 9.746, 17.071], [3.988, 5.592, 21.15], [3.993, 6.962, 23.166], [5.969, 8.393, 23.131], [5.988, 9.807, 21.124], [0.014, -0.084, 25.215], [0.102, 1.324, 27.384], [2.051, 2.741, 27.267], [2.096, 4.047, 25.2], [0.023, 11.182, 29.327], [7.992, 1.355, 31.297], [1.996, 2.79, 31.299], [2.015, 4.16, 29.265], [0.03, 5.597, 25.221], [7.996, 7.049, 27.373], [2.04, 8.386, 27.274], [2.082, 9.683, 25.195], [0.033, 5.603, 29.339], [0.015, 7.031, 31.33], [1.999, 8.464, 31.368], [2.007, 9.764, 29.299], [3.985, 11.174, 25.195], [3.918, 1.199, 27.262], [5.964, 2.762, 27.288], [5.909, 4.133, 25.106], [3.98, 11.179, 29.309], [3.996, 1.371, 31.276], [5.998, 2.788, 31.343], [5.997, 4.253, 29.399], [3.982, 5.578, 25.198], [4.001, 6.933, 27.264], [5.962, 8.39, 27.264], [5.913, 9.701, 25.198], [3.981, 5.603, 29.322], [3.985, 7.041, 31.313], [5.995, 8.443, 31.302], [5.992, 9.802, 29.264]]}, "run_times": ["r²SCAN+rVV10 relaxation of a strained layer in VASP, 2 runs (4 to 32 atoms): 65 to 1,157 s each on 16 vCPUs (Intel Xeon).", "r²SCAN and HSE06 levels of a strained layer in VASP, 2 runs (4 to 32 atoms): 246 to 1,307 s each on 16 vCPUs (Intel Xeon).", "r²SCAN levels of a strained layer, without and with spin–orbit coupling, in VASP, 2 runs (4 to 32 atoms): 62 to 442 s each on 16 vCPUs (AMD EPYC, Intel Xeon).", "r²SCAN relaxation of the superlattice in VASP (128 atoms): 2,940 s on 60 vCPUs (AMD EPYC)."]}